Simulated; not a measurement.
{"formula": "Sr8AuZn2", "space_group": "P-1", "property": "magnetic ground state among collinear orders", "method": {"name": "r²SCAN", "program": "dft", "known_error": "On metals with no moment on V to Ni or in an f shell in our tests, it told rightly whether a magnet has a net moment or is an antiferromagnet in 4 of 7, gave moments to 7 of 18 that have no magnetic order, and made weak magnets' moments several times too large. Its competing phases and elements may have used any of our builds. Put on one zero, their energies agreed within 0.13 meV per atom in nine of ten, but about one magnetic run in fifty ended in another state."}, "notes": ["The moments are spins alone, and a site's is that within a sphere whose radius is about 0.4 of its atom's shortest bond.", "The values with spin–orbit coupling rest on a further run, with no atom moved and the spins started along c. All the others leave it out.", "r²SCAN can give a metal moments that are too large, or that the real one lacks, and can choose the wrong order."], "caution": "Some of these results are doubtful; see the notes after them.", "structure": {"cell": {"a": 7.548, "b": 8.387, "c": 8.633, "alpha": 72.34, "beta": 73.71, "gamma": 77.32}, "sites": [["Sr", "2i", 0.2238, 0.6077, 0.546], ["Sr", "2i", 0.2303, 0.6398, 0.0487], ["Sr", "2i", 0.2571, 0.1263, 0.1446], ["Sr", "2i", 0.2619, 0.0752, 0.6522], ["Au", "1a", 0, 0, 0], ["Zn", "2i", 0.4472, 0.3301, 0.3096]], "relaxed_in": "r²SCAN", "starting_structure": "a calculated one from the Alexandria database"}, "values": {"magnetic_order": "antiferromagnetic", "kind_of_order_is_decided_in_this_method": true, "net_moment_μB_per_formula_unit": 0.0, "site_moments_μB": {"Zn": [0.16, -0.16]}, "with_spin_orbit": {"sizes_of_spin_moments_μB": {"Zn": 0.17}}, "without_it_on_the_same_k_points": {"sizes_of_spin_moments_μB": {"Zn": 0.17}}, "list_of_orders": [{"order": "weak moments", "energy_meV_per_magnetic_atom": -15.4}, {"order": "spins opposed in all of the Zn–Zn pairs at 5.23 Å, none at 5.38 Å and none at 7.17 Å", "energy_meV_per_magnetic_atom": -10.3}, {"order": "parallel spins on Zn with the smaller Zn opposed (0.2 μB on only half of the Zn)", "energy_meV_per_magnetic_atom": -9.8}, {"order": "parallel spins (0.1 μB on Zn)", "energy_meV_per_magnetic_atom": -5.8}, {"order": "parallel spins (no moment on Zn)", "energy_meV_per_magnetic_atom": 0}]}, "ground_state": {"method": "r²SCAN", "program": "dft", "energy_above_hull_meV_per_atom": 54}, "notes_on_the_results": {"notes": ["By their coarse meshes of k-points, the list's energies can be several meV off.", "The crystal's relaxation began in space group C2/m with 11 atoms in the primitive cell, and didn't keep that symmetry.", "Spins are opposed in all of the Zn–Zn pairs at 5.17 Å and in all at 5.27 Å. The spins form alternating (012) layers, 4.0 Å apart.", "This is the lowest state found from 13 collinear starts. The list's distances and energies, per Zn, are from rougher runs with fewer k-points, on the structure relaxed from parallel spins. The order that ends lowest has half at 5.23 Å, all at 5.38 Å and all at 7.17 Å opposed. With the two compared states relaxed and with the full k-points, this state lies 7.2 meV per Zn below parallel spins. The list leaves out further states, from −4.3 up."]}}